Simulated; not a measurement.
{"formula": "K2Ti2O5", "space_group": "C2/m", "property": "refractive index and optical absorption", "method": {"name": "r²SCAN by independent particles, moved to HSE06's gap, without excitons, local fields, phonons or spin–orbit coupling", "program": "dft", "known_error": "In our tests on 54 crystals with direct gaps over 1.2 eV, it missed the refractive index measured below the gap by 3% on average, while Abbe numbers were about a quarter too high, and absorption near the edge was often only half the measured."}, "notes": ["The onsets share the error of HSE06's gap. In our tests on 35 oxides of early transition metals to which it gave over 4 eV, HSE06's gap was always wider than the measured one, mostly an edge of absorption, by 1.0 eV on average.", "The remaining notes are on the crystal's structure and ground state.", "In a wide-gap oxide of Ti, V, Nb, Ta, Mo or W, the gap in r²SCAN is typically 0 to 15% below the measured edge of absorption, by our tests."], "values": {"refractive_index_at_long_wavelengths": 1.83, "electronic_permittivity": 3.34, "refractive_index_at_589_nm": 1.86, "refractive_index_at_589_nm_by_polarisation": {"along b": 1.8, "nearly perpendicular to the bc plane": 1.85, "at 8° from c": 1.94}, "birefringence_at_long_wavelengths": 0.132, "birefringence_at_589_nm": 0.139, "abbe_number": 32, "onset_of_direct_absorption_at_1_per_μm_eV": 5.1, "onset_above_band_gap_eV": 0.05, "onset_of_direct_absorption_at_10_per_μm_eV": 5.46, "direct_absorption_at_589_nm_per_μm": 0, "efficiency_of_an_ideal_solar_cell_0.5_μm_thick_by_direct_absorption_percent": 0.0}, "structure": {"cell": {"a": 11.369, "b": 3.782, "c": 6.619, "beta": 99.8}, "sites": [["K", "4i", 0.4042, 0, 0.6511], ["Ti", "4i", 0.1476, 0, 0.9066], ["O", "2a", 0, 0, 0], ["O", "4i", 0.1255, 0, 0.6443], ["O", "4i", 0.3226, 0, 0.014]], "relaxed_in": "r²SCAN", "starting_structure": "a calculated one from the Materials Project"}, "ground_state": {"method": "r²SCAN", "program": "dft", "energy_above_hull_meV_per_atom": 0, "magnetic_order": "none"}, "notes_on_the_results": {"notes": ["Every transition is moved up by 1.25 eV, which makes the least direct gap 5.06 eV, as in HSE06. That is also its band gap, to within 0.02 eV.", "The transition across r²SCAN's least direct gap, at Γ, is weak: its Kane energy 2|p|²/m is 0.36 eV, as a mean over polarisations. The first transition at that point whose mean Kane energy is 1 eV or more lies 1.45 eV higher.", "Some polarisation reaches 1 per μm at 5.06 eV, and at 5.65 eV all of them do, a spread of 0.59 eV. The first polarisation lies along b and the last perpendicular to the ab plane, 90° apart.", "Up to 12 eV, the mean ε₂, smoothed, has 5 peaks, of which the lowest in energy and the most prominent are 2.5 at 5.7 eV, 4.2 at 7.4 eV, 5.0 at 8.6 eV and 4.8 at 9.5 eV."]}, "run_times": {"this_property": ["HSE06 single point with band energies (9 atoms, 36 k-points, bands at 4 k-points): 10 s on 16 vCPUs (AMD EPYC).", "r²SCAN single point with independent-particle optics, 2 runs (9 atoms, 120 k-points): 13 s (1 k-point for the optics, 27 empty bands) and 5.3 min (40 empty bands) on 4 vCPUs (AMD EPYC).", "Together these used 25 vCPU-minutes."]}}